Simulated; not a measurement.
{"formula": "Nb3Pb", "space_group": "Pm-3n", "property": "relaxed structure and ground state", "method": {"name": "optB86b-vdW", "program": "VASP 6.6.1", "in_general": "The crystal is relaxed with density functional theory in VASP, a plane-wave PAW code, using optB86b-vdW, a nonlocal van der Waals functional, with spin. DFT starts from a learned potential's guess (PET-MAD or PET-OMat) where that lies near the starting structure, and from the starting structure too where the guess goes far. A few collinear magnetic orders are tried wherever a moment survives, and the relaxation keeps the starting symmetry unless such an order lowers it. All this is at 0 K, for perfectly ordered crystals, without zero-point energy, spin–orbit coupling or a Hubbard U. VASP gives the energies, forces and stresses, and our own optimiser moves the atoms and the cell, with the stress corrected for the finite cutoff."}, "structure": {"cell": {"a": 5.335}, "sites": [["Nb", "6c", 0.25, 0, 0.5], ["Pb", "2a", 0, 0, 0]], "relaxed_in": "optB86b-vdW", "starting_structure": "a measured one from the Crystallography Open Database", "before_relaxation": {"space_group": "Pm-3n", "cell": {"a": 5.27}, "sites": [["Nb", "6c", 0.25, 0, 0.5], ["Pb", "2a", 0, 0, 0]]}}, "values": {"volume_Å3_per_atom": 18.98, "density_g_per_cm3": 10.63, "formation_energy_eV_per_atom": 0.101, "band_gap_eV": 0.0, "magnetic_order": "none"}, "measured": ["Measured at an unlisted temperature: a = 5.270 Å (Monatshefte für Chemie 94, 473, 1963; COD 1523834). The relaxed volume is 3.8% larger."], "notes_on_the_results": {"notes": ["Relaxed Nb₃Pb: space group Pm-3n, 8 atoms in the primitive cell, 18.98 Å³ per atom, 10.63 g/cm³", "Neighbours: Nb has 10 Nb (2 at 2.67 and 8 at 3.27 Å) and 4 Pb at 2.98 Å. Pb has 12 Nb at 2.98 Å [icosahedron].", "Formation energy: 0.101 eV per atom, from bcc Nb (space group Im-3m) and fcc Pb (space group Fm-3m).", "Magnetism: no moments. No lower state came from starting with parallel or opposed spins.", "Band gap (optB86b-vdW): none, so it is a metal. The density of states at the Fermi level, averaged over about 0.1 eV, is 1.75 per eV per atom."]}, "run_times": {"this_calculation": ["VASP, optB86b-vdW single point, 6 runs (8 atoms): from 41 s (256 k-points, light settings) to 2.0 min (256 k-points, spin-polarised, light settings) on 16 vCPUs (AMD EPYC), summing to 8.6 min.", "VASP, optB86b-vdW single point, 3 runs (16 atoms, 128 k-points, spin-polarised, light settings): 3.0 to 3.5 min each on 32 vCPUs, summing to 9.8 min.", "The learned potential PET-OMat, finite-difference Hessian to precondition DFT's relaxation (8 atoms): 10 s on 4 vCPUs (AMD EPYC).", "VASP, optB86b-vdW relaxation (8 atoms, 128 k-points, 3 steps): 99 s on 16 vCPUs (AMD EPYC).", "VASP, optB86b-vdW single point with band energies (8 atoms, 500 k-points, bands at 48 k-points): 2.3 min on 16 vCPUs (AMD EPYC).", "Together these used 8.6 vCPU-hours."]}}